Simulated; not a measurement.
{"title": "Ligand exchange on a hydrogen-ended face, on Si(111), with one H on each top Si atom: AlCl₃ monomer binds at Si–H and loses Cl as HCl", "sort": "ligand exchange on a hydrogen-ended face", "process": "Steps of this sort occur in a precursor's half-cycle of atomic layer deposition. These molecules and this surface are one of many combinations that were calculated for comparison, and need not be a working process.", "equation": "Si–H* + AlCl₃ → Si–AlCl₂* + HCl", "notation": "A star marks what is bound to the surface. AlCl₃ arrives as a monomer. Such compounds can form dimers or chains, and the energies leave out what it takes to part those.", "surface": "Si(111), with one H on each top Si atom", "molecules": ["AlCl₃, aluminium trichloride", "HCl, hydrogen chloride"], "series": [{"series": "on several surfaces: AlCl₃ monomer binds at X–H and loses Cl as HCl", "what_changes": "the surface", "here": "Si(111), with one H on each top Si atom"}, {"series": "on Si(111), with one H on each top Si atom: MCl₃ binds at Si–H and loses Cl as HCl", "what_changes": "the central atom M", "here": "Al (monomer)"}, {"series": "on Si(111), with one H on each top Si atom: AlL₃ binds at Si–H and loses L as HL", "what_changes": "the ligand L", "here": "Cl (monomer)"}], "method": {"slab": "The slab was cut from the bulk crystal, with 3 bilayers and an H-capped back. The lowest bilayer and its H are held. The cell has r²SCAN+rVV10's own lattice constants. For this record DFT relaxed all but the 27 held atoms of the slab's 72 (Si₅₄H₁₈), in a periodic cell of 11.53 by 11.53 Å at 120° (1.15 nm²) that is 25 Å high. Any DFT that went into making the slab beforehand, as for its lattice constants, was done in our DFT code, another plane-wave PAW code.", "dft": "Plane-wave PAW DFT in VASP 6.6.1, with a cutoff of 500 eV, a 2×2 mesh of k-points shifted from Γ by 0.5 and 0.5 of a step, Gaussian smearing of 0.01 eV and a dipole correction. Each gas is one molecule in a box, at the same cutoff. The PAW datasets are VASP's Al, Cl_h, H_GW and Si, whose projectors are applied in real space on slabs. Structures were converged on r²SCAN+rVV10's own forces, to 0.03 eV/Å unless a doubt says otherwise, by our optimiser, in which a learned potential only chooses the next point. Each energy is then a single point from a fresh start, with its total moment held at a whole number. Where a closed shell on a slab had orbitals that polarise easily, or a narrow gap, a start with opposed moments was tried too, and a triplet if that won, if the gap was narrow or, in r²SCAN+rVV10, if one atom had filled and empty levels close together. A molecule with a small gap was tried at other total moments. Other methods began from r²SCAN+rVV10's moments, and on a slab kept an open shell's total. The lowest state is given, and that search can miss a lower one. The values in HSE06-D3(BJ), rev-vdW-DF2 and RPBE are such single points on r²SCAN+rVV10's structures, and not those methods' own minima or saddles. RPBE has no dispersion term, so can put a state that dispersion binds, as it does a large adsorbed molecule, far too high. Short launches in RPBE start each run, seed its spins, and print the charges of r²SCAN+rVV10's orbitals, which they then hold still. Their energies and forces, of which VASP can warn, aren't used.", "search": "Paths were searched with the potential PET-MAD (PET-MAD-S 1.6, learned from r²SCAN without spin), with D3(BJ) added. From 2 choices of reacting atoms it relaxed 193 poses with the bonds half made, tried to climb from 5 of them to saddles, and drove the bonds from 20 other starts, and found 25 paths, repeats included. A second learned potential made 121 further searches for saddles and relaxed 200 poses of the adsorbed gas. 2 of the lowest paths were then tried in DFT. The record gives one that runs downhill from the gas if there is one, and otherwise the lowest, preferring those without side reactions. Each saddle has a negative curvature in DFT, and was followed down on both sides. A lower path, or another reaction altogether, may exist. Any barrier between the gas and the path's start wasn't searched for in DFT.", "clusters": "A value “on a cluster” is the slab's in HSE06-D3(BJ), plus the named method's less HSE06-D3(BJ)'s on H10AlCl3Si4, which is cut from each structure around the reacting atoms, with H on its 9 cut bonds. A gas is its own cluster. Those runs are PySCF's, all-electron and scalar-relativistic (X2C), with density fitting and no counterpoise correction. The functionals are in x2c-TZVPPall with added diffuse functions, and the VV10 and rVV10 terms are evaluated on densities that were converged without them. CCSD(T) is on restricted Hartree–Fock orbitals in x2c-TZVPPall, with a frozen core, and without the empty natural orbitals that MP2 and HSE06 hardly fill. MP2 adds those orbitals and the step to x2c-QZVPPall with diffuse functions, without extrapolating. Whatever the cluster leaves out, such as most of a molecule's binding by dispersion, stays the hybrid's. As a test of the cut, the change from r²SCAN+rVV10 to HSE06-D3(BJ) in the barrier differs by 0.02 eV between cluster and slab, or 2% of that value. In six other cases, ωB97M-V's values on a cluster lay a mean 0.07 eV (6%) from its values on the whole slab in our DFT code, mostly binding more, and 0.19 eV (25%) for one adsorption.", "zero_point_terms": "They are harmonic, from the vibrations of 9 atoms at and around the reacting bonds, with all the others held. Each is for r²SCAN+rVV10's own states, and needn't suit a method whose value is between others. DFT's are from central differences of 0.03 Å, which soften the turning of an X–H, so that a free H₂'s or HF's reads up to about 200i cm⁻¹. "}, "known_errors": ["This sort of step hasn't been checked against measurements. Where 17 of our saddles' energies from the gas were set against experiments, mostly for small molecules on silicon and metals, r²SCAN+rVV10 was off by 0.38 eV on average (70% of their mean size), and too low in 16. On the same structures the error was 0.30 eV (55%) in rev-vdW-DF2, 0.28 eV (51%) in RPBE. These checks, and any counts of repeated searches, are from calculations in our DFT code, another code. On our DFT code's structures for 81 cases, VASP's barriers and energies differed from that code's by a mean 0.016 eV in r²SCAN+rVV10 (1.4% of their mean size), by 0.009 eV or less in HSE06-D3(BJ) and RPBE (under 1%), and by 0.031 eV in rev-vdW-DF2 (3%). In the 38 quickest of 64 cases that were repeated whole, r²SCAN+rVV10's values differed by a median 0.013 eV (1%). But three of those searches ended with another path or site, and had values up to fourfold, or 1.5 eV, apart.", "In 97 random steps of this kind, searched with one potential, a second search with twice the tries found a path more than 0.1 eV lower, or one with no barrier, in 16, where barriers averaged 0.9 eV. Three slower ones hadn't ended, and neither search can find a mechanism that wasn't among its routes.", "In our DFT code, a finer k-mesh moved barriers and reaction energies by under 0.01 eV on average (under 1%), and by 0.17 eV at most.", "Energies are electronic ones, extrapolated to no smearing, with no zero-point, thermal or entropy terms and no spin–orbit coupling. They hold for this slab and coverage, and the slab's size wasn't varied for this case."], "reacting_bonds": {"site_and_mechanism": "at a SiH bonded to three Si, with that group's own hydrogen", "bonds_to_form": ["H67–Cl75", "Al73–Si49"], "bonds_to_break": ["Si49–H67"], "bonds_free_to_break_or_stay": ["Al73–Cl75"]}, "outcome": "One saddle was found on the path. The path's largest rise is from the path's start to the products apart.", "values": [{"quantity": "barrier", "definition": "The energy of the saddle less that of the path's start.", "eV": {"r²SCAN+rVV10": 1.54, "CCSD(T) on a cluster": 1.8, "HSE06-D3(BJ)": 1.5, "rev-vdW-DF2": 1.46, "RPBE": 1.61, "ωB97M-V on a cluster": 1.8}, "agreement": "The slab's 3 methods with dispersion span 0.08 eV, or 5% of r²SCAN+rVV10's value.", "zero_point_term_to_add_eV": {"r²SCAN+rVV10": -0.08}}, {"quantity": "saddle's energy from the gas", "definition": "The energy of the saddle less that of the reactants apart. It's negative where the saddle lies below the gas's level.", "eV": {"r²SCAN+rVV10": 0.9, "CCSD(T) on a cluster": 1.1, "HSE06-D3(BJ)": 0.69, "rev-vdW-DF2": 0.81, "RPBE": 1.63, "ωB97M-V on a cluster": 1.08}, "agreement": "The slab's 3 methods with dispersion agree on the sign, and span 0.21 eV, or 23% of r²SCAN+rVV10's value. RPBE, without dispersion, has the same sign as r²SCAN+rVV10.", "zero_point_term_to_add_eV": {"r²SCAN+rVV10": -0.08}}, {"quantity": "reverse barrier", "definition": "The energy of the saddle less that of the path's end.", "eV": {"r²SCAN+rVV10": 0.43, "CCSD(T) on a cluster": 0.66, "HSE06-D3(BJ)": 0.49, "rev-vdW-DF2": 0.44, "RPBE": 0.49, "ωB97M-V on a cluster": 0.65}, "agreement": "The slab's 3 methods with dispersion span 0.06 eV, or 14% of r²SCAN+rVV10's value.", "zero_point_term_to_add_eV": {"r²SCAN+rVV10": -0.08}}, {"quantity": "largest rise", "definition": "Each method's own largest rise from one state to a later one, between the reactants and the products, among the states that it calculated. In r²SCAN+rVV10 it's from the path's start to the products apart.", "eV": {"r²SCAN+rVV10": 1.63, "CCSD(T) on a cluster": 1.8, "HSE06-D3(BJ)": 1.51, "rev-vdW-DF2": 1.49, "RPBE": 1.63, "ωB97M-V on a cluster": 1.8}, "agreement": "The slab's 3 methods with dispersion span 0.14 eV, or 9% of r²SCAN+rVV10's value.", "zero_point_term_to_add_eV": {"r²SCAN+rVV10": -0.05}}, {"quantity": "adsorption energy", "definition": "The energy of the path's start less that of the reactants apart. It's negative where the gas binds, before it reacts. Only places near the reacting sites were searched.", "eV": {"r²SCAN+rVV10": -0.64, "CCSD(T) on a cluster": -0.7, "HSE06-D3(BJ)": -0.81, "rev-vdW-DF2": -0.65, "RPBE": 0.02, "ωB97M-V on a cluster": -0.72}, "agreement": "The slab's 3 methods with dispersion agree on the sign, and span 0.17 eV, or 27% of r²SCAN+rVV10's value.", "zero_point_term_to_add_eV": {"r²SCAN+rVV10": 0.0}}, {"quantity": "reaction energy", "definition": "The energy of the products apart less that of the reactants apart. It's negative where the step releases energy. The surface after was relaxed from this path's end, and may not be in its lowest form.", "eV": {"r²SCAN+rVV10": 0.99, "CCSD(T) on a cluster": 0.87, "HSE06-D3(BJ)": 0.7, "rev-vdW-DF2": 0.83, "RPBE": 1.17, "ωB97M-V on a cluster": 0.9}, "agreement": "The slab's 3 methods with dispersion agree on the sign, and span 0.29 eV, or 29% of r²SCAN+rVV10's value. RPBE, without dispersion, has the same sign as r²SCAN+rVV10.", "zero_point_term_to_add_eV": {"r²SCAN+rVV10": -0.05}}, {"quantity": "reaction energy before anything leaves", "definition": "The energy of the path's end less that of the reactants apart.", "eV": {"r²SCAN+rVV10": 0.47, "CCSD(T) on a cluster": 0.43, "HSE06-D3(BJ)": 0.2, "rev-vdW-DF2": 0.37, "RPBE": 1.14, "ωB97M-V on a cluster": 0.43}, "agreement": "The slab's 3 methods with dispersion agree on the sign, and span 0.27 eV, or 57% of r²SCAN+rVV10's value. RPBE, without dispersion, has the same sign as r²SCAN+rVV10.", "zero_point_term_to_add_eV": {"r²SCAN+rVV10": 0.0}}, {"quantity": "desorption energy of what leaves", "definition": "The energy of the products apart less that of the path's end. It includes the surface's relaxation afterwards, and no barrier to it was searched for.", "eV": {"r²SCAN+rVV10": 0.52, "CCSD(T) on a cluster": 0.44, "HSE06-D3(BJ)": 0.5, "rev-vdW-DF2": 0.46, "RPBE": 0.03, "ωB97M-V on a cluster": 0.48}, "agreement": "The slab's 3 methods with dispersion agree on the sign, and span 0.06 eV, or 12% of r²SCAN+rVV10's value.", "zero_point_term_to_add_eV": {"r²SCAN+rVV10": -0.05}}], "rate_constants": {"about": "log₁₀ of rates in s⁻¹ over one saddle at one site, by harmonic transition-state theory. Each takes its method's energies, and r²SCAN+rVV10's quantum vibrations of the atoms that the zero-point terms cover, with those under 50 cm⁻¹ raised to that. The spread is that of the methods with dispersion. It isn't the whole error, since tunnelling, other paths, anharmonic motion and the other atoms' entropy are left out. None is given where a barrier is too low for the theory, or from a molecule that the method binds by under 3kT. They haven't been checked against measurements, and aren't rates of growth or etching.", "tables": [{"of": "From the gas over the saddle. It's for a free site and an ideal gas at 1 Torr, and holds while adsorbed molecules mostly desorb again. None is given where they would mostly fill the site.", "rates": [{"celsius": 100, "log10_per_second": {"r²SCAN+rVV10": -10.4, "CCSD(T) on a cluster": -13.0, "HSE06-D3(BJ)": -7.5, "rev-vdW-DF2": -9.1, "RPBE": -20.2, "ωB97M-V on a cluster": -12.7}, "spread_in_decades": 5.5}, {"celsius": 200, "log10_per_second": {"r²SCAN+rVV10": -7.8, "CCSD(T) on a cluster": -9.8, "HSE06-D3(BJ)": -5.5, "rev-vdW-DF2": -6.8, "RPBE": -15.5, "ωB97M-V on a cluster": -9.7}, "spread_in_decades": 4.3}, {"celsius": 300, "log10_per_second": {"r²SCAN+rVV10": -6.1, "CCSD(T) on a cluster": -7.8, "HSE06-D3(BJ)": -4.2, "rev-vdW-DF2": -5.2, "RPBE": -12.5, "ωB97M-V on a cluster": -7.6}, "spread_in_decades": 3.6}, {"celsius": 400, "log10_per_second": {"r²SCAN+rVV10": -4.8, "CCSD(T) on a cluster": -6.3, "HSE06-D3(BJ)": -3.2, "rev-vdW-DF2": -4.1, "RPBE": -10.3, "ωB97M-V on a cluster": -6.1}, "spread_in_decades": 3.1}]}, {"of": "From the path's start over the saddle. The molecule can desorb instead, so this doesn't rank gases by how readily they react.", "rates": [{"celsius": 100, "log10_per_second": {"r²SCAN+rVV10": -7.2, "CCSD(T) on a cluster": -10.7, "HSE06-D3(BJ)": -6.7, "rev-vdW-DF2": -6.1, "RPBE": null, "ωB97M-V on a cluster": -10.7}, "spread_in_decades": 4.6}, {"celsius": 200, "log10_per_second": {"r²SCAN+rVV10": -3.0, "CCSD(T) on a cluster": -5.8, "HSE06-D3(BJ)": -2.6, "rev-vdW-DF2": -2.1, "RPBE": null, "ωB97M-V on a cluster": -5.8}, "spread_in_decades": 3.7}, {"celsius": 300, "log10_per_second": {"r²SCAN+rVV10": -0.2, "CCSD(T) on a cluster": -2.5, "HSE06-D3(BJ)": 0.1, "rev-vdW-DF2": 0.5, "RPBE": null, "ωB97M-V on a cluster": -2.5}, "spread_in_decades": 3.0}, {"celsius": 400, "log10_per_second": {"r²SCAN+rVV10": 1.7, "CCSD(T) on a cluster": -0.2, "HSE06-D3(BJ)": 2.0, "rev-vdW-DF2": 2.3, "RPBE": null, "ωB97M-V on a cluster": -0.2}, "spread_in_decades": 2.5}]}, {"of": "Backwards from the path's end over the saddle. The molecule can desorb instead, so this doesn't rank gases by how readily they react.", "rates": [{"celsius": 100, "log10_per_second": {"r²SCAN+rVV10": 8.0, "CCSD(T) on a cluster": 4.9, "HSE06-D3(BJ)": 7.2, "rev-vdW-DF2": 7.9, "RPBE": null, "ωB97M-V on a cluster": 5.0}, "spread_in_decades": 3.1}, {"celsius": 200, "log10_per_second": {"r²SCAN+rVV10": 9.1, "CCSD(T) on a cluster": 6.6, "HSE06-D3(BJ)": 8.4, "rev-vdW-DF2": 9.0, "RPBE": null, "ωB97M-V on a cluster": 6.7}, "spread_in_decades": 2.5}, {"celsius": 300, "log10_per_second": {"r²SCAN+rVV10": 9.8, "CCSD(T) on a cluster": 7.7, "HSE06-D3(BJ)": 9.2, "rev-vdW-DF2": 9.7, "RPBE": null, "ωB97M-V on a cluster": 7.8}, "spread_in_decades": 2.1}, {"celsius": 400, "log10_per_second": {"r²SCAN+rVV10": 10.3, "CCSD(T) on a cluster": 8.5, "HSE06-D3(BJ)": 9.8, "rev-vdW-DF2": 10.2, "RPBE": null, "ωB97M-V on a cluster": 8.6}, "spread_in_decades": 1.8}]}]}, "notes": ["A separate search over sites and conformers found no product of this equation alone that lies more than 0.05 eV below this path's.", "HSE06-D3(BJ)'s exact exchange is on VASP's coarser grid (PRECFOCK = Fast). "], "states": {"about": "All of these are r²SCAN+rVV10's, unless a key names another method. An atom's number is its place in the cell, and a bonded neighbour is any atom within about 1.3 times the sum of the covalent radii, which at a saddle can be a mere contact. Energies count from the surface before the step, with any arriving gas far away. An imaginary wavenumber is from DFT's curvature along a direction that the optimiser's model gave, so its size is roughly a lower limit. Stiff vibrations are the harmonic ones above 1300 cm⁻¹, of the atoms around the reacting bonds alone. A slab's gap and edges are those of the whole thin slab at its k-points, surface states and underside included, so they aren't the material's own. Those points omit Γ, so they can overstate even the slab's gap, and serve only to compare states. Where a molecule has no bound empty level, its LUMO is a state of its box. The dipole is the whole cell's, and is positive where its positive end is on top. Bader's charges are left out where their basins were doubtful, and on a slab with covalent bonds between like atoms, where their signs can mislead. Hirshfeld's are on another scale, and are usually several times smaller. ", "in_order": [{"state": "the surface before the step", "is": "a minimum", "lengths_Å": {"Si49–H67": 1.5}, "stiff_vibrations_per_cm": [2145], "bonded_neighbours_Å": {"Si49": "H67 1.50, Si40 2.35, Si39 2.35, Si37 2.35", "H67": "Si49 1.50"}, "hirshfeld_charges_e": {"Si49": 0.06, "H67": -0.07}, "gap_eV": {"r²SCAN+rVV10": 1.43, "HSE06-D3(BJ)": 1.85}, "band_edges_from_the_vacuum_eV": {"r²SCAN+rVV10": {"highest_filled": -5.05, "lowest_empty": -3.62}, "HSE06-D3(BJ)": {"highest_filled": -5.27, "lowest_empty": -3.42}}, "dipole_e_Å": 0.0}, {"state": "the arriving gas", "is": "a molecule of AlCl₃", "lengths_Å": {"Al73–Cl75": 2.06}, "bonded_neighbours_Å": {"Al73": "Cl76 2.06, Cl75 2.06, Cl74 2.06", "Cl75": "Al73 2.06"}, "hirshfeld_charges_e": {"Al73": 0.51, "Cl75": -0.17}, "homo_lumo_gap_eV": {"r²SCAN+rVV10": 6.52, "HSE06-D3(BJ)": 7.16}}, {"state": "the path's start", "is": "a minimum", "energy_eV": -0.64, "lengths_Å": {"H67–Cl75": 2.98, "Al73–Si49": 3.37, "Si49–H67": 1.54, "Al73–Cl75": 2.09}, "stiff_vibrations_per_cm": [2068], "bonded_neighbours_Å": {"Si49": "H67 1.54, Si39 2.34, Si37 2.34, Si40 2.34", "H67": "Si49 1.54, Al73 1.83", "Al73": "H67 1.83, Cl75 2.09, Cl74 2.09, Cl76 2.09", "Cl75": "Al73 2.09"}, "hirshfeld_charges_e": {"Si49": 0.1, "H67": -0.09, "Al73": 0.41, "Cl75": -0.17}, "gap_eV": {"r²SCAN+rVV10": 1.42, "HSE06-D3(BJ)": 1.85}, "dipole_e_Å": -0.5, "other_bonds_since_the_reactants": "H67–Al73 formed"}, {"state": "the saddle", "is": "a saddle", "energy_eV": 0.9, "lengths_Å": {"H67–Cl75": 1.47, "Al73–Si49": 2.54, "Si49–H67": 2.09, "Al73–Cl75": 2.33}, "angles_deg": {"Si49–H67–Cl75": 159, "Al73–Cl75–H67": 59, "H67–Si49–Al73": 50, "Cl75–Al73–Si49": 92}, "imaginary_wavenumber_per_cm": 555, "bonded_neighbours_Å": {"Si49": "Si40 2.36, Si39 2.36, Si37 2.39, Al73 2.54", "H67": "Cl75 1.47, Al73 2.02", "Al73": "H67 2.02, Cl74 2.09, Cl76 2.09, Cl75 2.33, Si49 2.54", "Cl75": "H67 1.47, Al73 2.33"}, "hirshfeld_charges_e": {"Si49": -0.04, "H67": 0.04, "Al73": 0.33, "Cl75": 0.04}, "gap_eV": {"r²SCAN+rVV10": 1.42, "HSE06-D3(BJ)": 1.84}, "dipole_e_Å": -0.26}, {"state": "the path's end", "is": "a minimum", "energy_eV": 0.47, "lengths_Å": {"H67–Cl75": 1.35, "Al73–Si49": 2.45, "Si49–H67": 3.7, "Al73–Cl75": 2.45}, "stiff_vibrations_per_cm": [2073], "bonded_neighbours_Å": {"Si49": "Si40 2.35, Si37 2.35, Si39 2.36, Al73 2.45", "H67": "Cl75 1.35", "Al73": "Cl76 2.11, Cl74 2.11, Cl75 2.45, Si49 2.45", "Cl75": "H67 1.35, Al73 2.45"}, "hirshfeld_charges_e": {"Si49": -0.06, "H67": 0.09, "Al73": 0.3, "Cl75": 0.08}, "gap_eV": {"r²SCAN+rVV10": 1.42, "HSE06-D3(BJ)": 1.85}, "dipole_e_Å": -0.27}, {"state": "the surface after the step", "is": "a minimum", "lengths_Å": {"Al73–Si49": 2.42}, "bonded_neighbours_Å": {"Si49": "Si40 2.35, Si37 2.35, Si39 2.35, Al73 2.42", "Al73": "Cl76 2.09, Cl74 2.09, Si49 2.42"}, "hirshfeld_charges_e": {"Si49": -0.05, "Al73": 0.4}, "gap_eV": {"r²SCAN+rVV10": 1.43, "HSE06-D3(BJ)": 1.85}, "band_edges_from_the_vacuum_eV": {"r²SCAN+rVV10": {"highest_filled": -5.45, "lowest_empty": -4.02}, "HSE06-D3(BJ)": {"highest_filled": -5.71, "lowest_empty": -3.86}}, "dipole_e_Å": -0.24}, {"state": "the leaving gas", "is": "a molecule of HCl", "lengths_Å": {"H67–Cl75": 1.28}, "stiff_vibrations_per_cm": [2974], "bonded_neighbours_Å": {"H67": "Cl75 1.28", "Cl75": "H67 1.28"}, "hirshfeld_charges_e": {"H67": 0.11, "Cl75": -0.11}, "homo_lumo_gap_eV": {"r²SCAN+rVV10": 7.8, "HSE06-D3(BJ)": 8.31}}]}, "structures": {"about": "Positions in Å of the reacting groups and the atoms that hold them, with the vacuum along +z. The slab is periodic in its plane, so two bonded atoms may be printed a cell apart. The minima and saddles are r²SCAN+rVV10's.", "the path's start": "Si37 5.74 5.57 13.77; Si39 7.69 2.18 13.78; Si40 9.64 5.56 13.78; Si49 7.69 4.44 14.41; H67 7.66 4.45 15.94; Al73 7.70 4.43 17.78; Cl74 9.51 5.46 18.03; Cl75 5.92 5.47 18.13; Cl76 7.71 2.36 18.06", "the saddle": "Si37 5.77 5.55 13.80; Si39 7.68 2.22 13.80; Si40 9.61 5.55 13.80; Si49 7.71 4.43 14.63; H67 6.53 5.11 16.21; Al73 8.09 4.21 17.13; Cl74 9.62 5.39 17.93; Cl75 6.11 5.36 17.60; Cl76 7.82 2.28 17.92", "the path's end": "Si37 5.78 5.52 13.77; Si39 7.68 2.24 13.79; Si40 9.60 5.54 13.78; Si49 7.69 4.44 14.61; H67 5.89 6.77 16.86; Al73 7.77 4.43 17.06; Cl74 9.39 5.45 17.95; Cl75 5.90 5.82 17.82; Cl76 7.16 2.67 18.06"}, "run_times": ["search for the step's paths with the learned potential PET-MAD and D3(BJ) (76 atoms): 586 s on 16 vCPUs (AMD EPYC).", "first guesses at the step's saddles with the learned potential PET-MAD and D3(BJ) (76 atoms): 141 s on 16 vCPUs (AMD EPYC).", "searches for saddles and their ends with a learned potential, and not DFT, 3 runs (76 atoms): 2 to 18 s each on one shared H100.", "relaxations with a learned potential, and not DFT, 2 runs (74 to 76 atoms): 5 to 21 s each on one shared H100.", "checks of the proposed structures with the learned potential PET-MAD and D3(BJ), 2 runs (76 atoms): 23 to 76 s each on 8 vCPUs (AMD EPYC).", "search for the lowest product with the learned potential PET-MAD and D3(BJ) (76 atoms): 90 s on 16 vCPUs (Intel Xeon).", "single points of a molecule or a capped cluster in HSE06-D3(BJ), ωB97M-V, r²SCAN+rVV10, in a triple-zeta basis, in PySCF, 7 runs (2 to 18 atoms): 7 to 149 s each on 8 vCPUs (AMD EPYC).", "CCSD(T) of a molecule or a capped cluster in a triple-zeta basis, with MP2 in a quadruple-zeta one, in PySCF, 3 runs (2 to 14 atoms): 8 to 51 s each on 8 vCPUs (AMD EPYC).", "CCSD(T) of a molecule or a capped cluster in a triple-zeta basis, with MP2 in a quadruple-zeta one, in PySCF, 4 runs (16 to 18 atoms): 297 to 844 s each on 16 vCPUs (AMD EPYC, Intel Xeon)."]}